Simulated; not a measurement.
{"formula": "Sc2FeGe2", "space_group": "Pbam", "property": "magnetic ground state among collinear orders", "method": {"name": "r²SCAN", "program": "dft", "known_error": "On metals of V to Ni other than oxides and halides in our tests, it told rightly whether a magnet has a net moment or is an antiferromagnet in 82 of 96, made strong magnets' net moments 14% too large on average, and gave moments to 13 of 22 that have no magnetic order. Its competing phases and elements may have used any of our builds. Put on one zero, their energies agreed within 0.13 meV per atom in nine of ten, but about one magnetic run in fifty ended in another state."}, "notes": ["The moments are spins alone, and a site's is that within a sphere whose radius is about 0.4 of its atom's shortest bond.", "r²SCAN puts the magnetic metals Cr, Fe and Co too low in energy beside many of their compounds, so one that has been made can seem unstable, most of all where that element is among its competing phases.", "Plain r²SCAN's moments in the antiferromagnetic metals that we tested were about right where the measured ones are large, but 1 to 2 μB too high where those are about 2 μB or less. Plain r²SCAN also gives moments, small or large, to many metals that have no magnetic order."], "caution": "Some of these results are doubtful; see the notes after them.", "values": {"magnetic_order": "antiferromagnetic", "kind_of_order_is_decided_in_this_method": true, "net_moment_μB_per_formula_unit": 0.0, "site_moments_μB": {"Sc": [0.1, -0.1], "Fe": [2.53, -2.53]}, "list_of_orders_from_another_structure_or_filling": [{"order": "spins opposed in none of the Fe–Fe pairs at 4.03 Å, half at 4.65 Å and all at 6.58 Å", "energy_meV_per_magnetic_atom": -5.3}, {"order": "parallel spins", "energy_meV_per_magnetic_atom": 0}, {"order": "spins opposed in none of the Fe–Fe pairs at 4.03 Å, half at 4.65 Å and half at 6.58 Å", "energy_meV_per_magnetic_atom": 0.4}, {"order": "the ground state's order (spins opposed in none of the Fe–Fe pairs at 4.03 Å, all at 4.65 Å and none at 6.58 Å)", "energy_meV_per_magnetic_atom": 22}, {"order": "spins opposed in all of the Fe–Fe pairs at 4.03 Å, half at 4.65 Å and half at 6.58 Å", "energy_meV_per_magnetic_atom": 74}]}, "structure": {"cell": {"a": 6.425, "b": 6.624, "c": 4.091}, "sites": [["Sc", "4g", 0.1933, 0.35, 0], ["Fe", "2b", 0, 0, 0.5], ["Ge", "4h", 0.1344, 0.6411, 0.5]], "relaxed_in": "r²SCAN", "starting_structure": "a calculated one from the Alexandria database"}, "ground_state": {"method": "r²SCAN", "program": "dft", "energy_above_hull_meV_per_atom": 74}, "notes_on_the_results": {"notes": ["By their coarse meshes of k-points, the list's energies can be several meV off.", "The runs in the list of orders had another structure, spin state or filling of the orbitals than the ground state, so their energies don't measure the coupling of its spins.", "The crystal's relaxation began in space group P4/mbm with 10 atoms in the primitive cell, and didn't keep that symmetry.", "Another structure of this formula, one built by analogy with a form of Sc₂FeSi₂, in space group C2/m, lies 30 meV per atom below the crystal.", "Spins are parallel out to 4.09 Å, and opposed in all of the Fe–Fe pairs at 4.61 Å and in all at 6.17 Å. The spins form alternating (010) layers, 3.3 Å apart. In the usual tetragonal axes of the undistorted crystal, they are (100) layers.", "This is the lowest state found from ten collinear starts. The list's distances and energies, per Fe, are from rougher runs with fewer k-points, on the structure to which parallel spins first relaxed. With the two compared states relaxed and with the full k-points, this state lies 19.0 meV per Fe below parallel spins. The order that is lowest in the list ends 66 meV per Fe above this one. It seems to lack the change of structure that this one has. So that difference may be no coupling of the spins, and the pattern of the opposed spins is in doubt. The list leaves out further states, from +33 up.", "This order ends lower than in the list, after a relaxation that strains the crystal by up to 2.4% and shifts atoms by up to 0.20 Å.", "Parallel spins gain 63 meV per Fe by a distortion that changes the crystal's symmetry, to which an opposed order led, and the comparison allows for that."]}}